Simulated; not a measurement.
{"formula": "Sr2FeO4", "space_group": "I4/mmm", "property": "band gap", "method": {"name": "HSE06, without phonons or spin–orbit coupling", "program": "dft"}, "notes": ["HSE06 exaggerates a metal's splitting of the spins, and can make a half-metal of one that really has no such gap, or no moments.", "The calculation keeps the crystal's symmetry, so it could miss a gap that needs orbitals or charges to order, or atoms to pair.", "The remaining notes are on the crystal's structure and ground state.", "r²SCAN+U can choose the wrong magnetic order, or give one to a crystal that really has none."], "caution": "Some of these results are doubtful; see the notes after them.", "structure": {"cell": {"a": 3.855, "c": 12.431}, "sites": [["Sr", "4e", 0, 0, 0.3571], ["Fe", "2a", 0, 0, 0], ["O", "4c", 0, 0.5, 0], ["O", "4e", 0, 0, 0.1569]], "relaxed_in": "r²SCAN+U (U = 2.5 eV on Fe)", "starting_structure": "a calculated one from the Materials Project"}, "values": {"band_gap_eV": 0.0, "gap_of_one_spin_eV": 2.36, "sizes_of_the_largest_moments_within_atomic_spheres_μB": {"Fe": 3.52}}, "measured": ["Measured: ordered moment 2.65 μB (for Fe, 1.8 K, neutron powder diffraction)."], "ground_state": {"method": "r²SCAN+U", "program": "dft", "energy_above_hull_meV_per_atom": 0, "band_gap_eV": 0.0, "magnetic_order": "ferromagnetic", "kind_of_order_is_decided_in_this_method": false}, "notes_on_the_results": {"notes": ["It is a half-metal in HSE06: the minority spin has a gap of 2.36 eV, with the Fermi level about 1.7 eV above the gap's lower edge.", "In r²SCAN+U it is a half-metal too.", "The remaining notes are on the crystal's structure and ground state.", "The magnetic order is undecided, since the lowest states are too close to rank with confidence.", "The Fe ions lie on a symmetry axis and, by a rough count from the net moment, may have their d level partly filled, and no run started from a Jahn–Teller distortion that alternates from ion to ion. So r²SCAN+U could have missed a gap that needs such a distortion, or an order of the orbitals or charges.", "The crystal comes out as a metal with its U, which suits insulators: a U favours moments, and an order of charges or orbitals that would open a gap can be missed."], "on_the_method": {"known_error": "In our tests HSE06 and r²SCAN disagreed on which magnets are half-metals, as on Co₂MnSi and Co₂FeSi, and we have no test of one spin's gap against measurement."}}, "run_times": {"this_property": ["HSE06 single point with band energies, 2 runs (7 atoms, 147 k-points, bands at 3 k-points, spin-polarised): 17 to 18 min each on 16 vCPUs (Intel Xeon).", "PBEsol+U single point, 2 runs (7 atoms, 32 k-points, spin-polarised): 2 to 4 s each on 4 vCPUs.", "PBEsol+U search for the lowest filling of the orbitals (7 atoms, 32 k-points, spin-polarised, light settings): 9 s on 4 vCPUs (AMD EPYC).", "Together these used 9.5 vCPU-hours."]}}